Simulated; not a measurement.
{"formula": "Mn2SiO4", "space_group": "Pnma", "property": "surface energy and band edges", "of": {"face": "(1 0 0)", "termination": "Mn, with 2 O at 0.58 Å beneath it as cut"}, "method": {"name": "r²SCAN+U (U = 1.7 eV on Mn) on a slab, with HSE06 for the band edges that are marked so", "program": "dft", "known_error": "Magnets with a gap are untested, and on ten faces of other crystals ionisation energies were on average 0.8 eV too low in r²SCAN and 0.4 eV off in HSE06, and up to 1.7 and 1.1 too low. No slab in those tests had a U."}, "notes": ["The slab was started in the crystal's magnetic order, and no other was tried at the face.", "The band edges are the crystal's own, and leave out the face's states in the gap.", "The moments are sizes, for each element's outermost atoms, however deep those lie. Each is within a sphere whose radius is about 0.4 of its atom's shortest bond, so a change in that bond at the face changes the value by that alone.", "The cut breaks 19.5 Mn–O (2.28 to 2.33 Å) bonds per nm², for the two new faces together.", "With a U, the d or f electrons at a face may have several states, and no other was sought.", "The slab is bare and stoichiometric. A learned potential (PET-OMat) chose its cut and starting positions, from which r²SCAN+U relaxed it, with its middle held. A reconstruction may have been missed.", "The remaining notes are on the crystal's structure and ground state.", "In our tests on oxides of divalent Mn or Ni, the gap in r²SCAN with a U was mostly too narrow, by up to 1.8 eV.", "r²SCAN+U can choose the wrong magnetic order, or give one to a crystal that really has none."], "structure": {"cell": {"a": 10.586, "b": 6.273, "c": 4.903}, "sites": [["Mn", "4a", 0, 0, 0], ["Mn", "4c", 0.219, 0.25, 0.486], ["Si", "4c", 0.4034, 0.25, 0.9269], ["O", "4c", 0.0467, 0.25, 0.7105], ["O", "4c", 0.4063, 0.25, 0.2575], ["O", "8d", 0.164, 0.5415, 0.2867]], "relaxed_in": "r²SCAN+U (U = 1.7 eV on Mn)", "starting_structure": "a measured one from the Crystallography Open Database", "slab": {"atoms": 56, "thickness_A": 21.2, "surface_cell": {"a": 4.9, "b": 6.27, "gamma": 90.0}}}, "values": {"surface_energy_J_per_m2": 0.84, "ionisation_energy_eV": 4.76, "electron_affinity_eV": 1.96, "ionisation_energy_hse06_eV": 5.37, "electron_affinity_hse06_eV": 1.58, "gap_at_face_eV": 2.36, "filled_surface_states_above_valence_top_eV": 0.26, "empty_surface_states_below_conduction_bottom_eV": 0.18, "tensile_surface_stress_averaged_over_directions_N_per_m": -1.3, "outer_atoms_move_out_from_slab_middle_A": {"Mn": -0.39}, "moment_within_spheres_of_topmost_atoms_μB": {"Mn": 3.84}, "their_moment_within_spheres_in_the_crystal_μB": {"Mn": 4.23}}, "ground_state": {"method": "r²SCAN+U", "program": "dft", "energy_above_hull_meV_per_atom": 0, "magnetic_order": "antiferromagnetic"}, "run_times": {"this_property": ["The learned potential PET-OMat, first guess at the structure, which DFT may not use (28 atoms): 12 s on 4 vCPUs (AMD EPYC).", "The learned potential PET-OMat, screening and relaxations of candidate slabs, 4 runs: from 88 s (at most 96 atoms, 1 face) to 5.9 min (at most 96 atoms, 9 faces) on 16 vCPUs, summing to 16 min.", "r²SCAN+U relaxation in a fixed cell (28 atoms, 12 k-points, spin-polarised, cell with vacuum, 5 steps): 4 s on one H100 GPU.", "r²SCAN+U single point, 2 runs (28 atoms, spin-polarised): 72 s (60 k-points) and 89 s (20 k-points, cell with vacuum) on 4 vCPUs (Intel Xeon).", "r²SCAN+U relaxation in a fixed cell, 4 runs (spin-polarised, cell with vacuum): from 53 s (56 atoms, 12 k-points, 5 steps) to 3.2 min (84 atoms, 10 k-points, 7 steps) on 16 vCPUs (AMD EPYC), summing to 6.5 min.", "r²SCAN+U single point, 7 runs (spin-polarised): from 14 s (28 atoms, 40 k-points) to 2.4 min (84 atoms, 18 k-points, cell with vacuum) on 16 vCPUs (AMD EPYC), summing to 7.7 min.", "r²SCAN+U single point (28 atoms, 6 k-points, spin-polarised, cell with vacuum): 44 s on 4 vCPUs (AMD EPYC).", "r²SCAN+U single point with band energies, 3 runs (spin-polarised): from 9 s (28 atoms, 30 k-points, bands at 1 k-point) to 4.5 min (84 atoms, 18 k-points, bands at 22 k-points, cell with vacuum) on 16 vCPUs (AMD EPYC), summing to 6.2 min.", "HSE06 single point with band energies (28 atoms, 30 k-points, bands at 2 k-points, spin-polarised): 89 s on 16 vCPUs (Intel Xeon).", "HSE06 single point, 2 runs (spin-polarised, cell with vacuum): 55 s (28 atoms, 6 k-points) and 6.4 min (56 atoms, 8 k-points) on 16 vCPUs (AMD EPYC).", "Together these used 12 vCPU-hours and 4 s of an H100.", "These runs were for 3 cuts of its faces together."]}}